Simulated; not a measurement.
{"formula": "Rh7Al3", "space_group": "C2/m", "property": "orbital make-up of the electronic states", "method": {"name": "r²SCAN, with Löwdin's projections of the states", "program": "our DFT code", "known_error": "In our tests on 61 crystals, our DFT code and VASP agreed within 0.05 eV on a centre and 1 point on a share nine times in ten, but another choice of orbitals often changes a share by 10 to 60% of itself, and typically moves a centre by 0.1 eV, or by 0.3 for an early metal's d and 0.7 for a metal's p."}, "notes": ["Our DFT code projects the states on free atoms' orbitals, made orthogonal by Löwdin's method, and our own script averages over energy, so counts and shares are approximate.", "A shell's centre is the mean energy of the middle 80% of its filled states, over all its element's atoms, and its marks are the means around their 10% and 90% points. Its count includes its share of the bonds, so a formally empty shell has one too.", "Energies are from the Fermi level, and states are counted down to −12 eV, or −17 for Al 3p. A shell may have gaps between its marks, so its centre is a mean and needn't be a level. Weight in a distant band can pull a mark far out, and the centre too.", "Densities of states are of both spins, and are converged to about 5%, except beside narrow peaks and in dips. Those at the Fermi level are averaged over about 0.1 eV, so beside a steep edge they take in its tail.", "The rest of the states lies in shells that aren't named, such as most elements' outer s, or in no orbital, as between the atoms. Most metals' empty p shells aren't projected on, so their neighbours' counts and shares take in part of that weight."], "values": {"filled_shells": {"Rh 4d": {"electrons_per_atom": 8.3, "centre_eV": -2.71, "lower_mark_eV": -5.0, "upper_mark_eV": -0.7}, "Al 3p": {"electrons_per_atom": 2.0, "centre_eV": -3.85, "lower_mark_eV": -6.3, "upper_mark_eV": -1.1}}, "states_at_the_fermi_level_per_eV_per_atom": 0.61, "mean_states_per_eV_per_atom_in_ranges_from_the_fermi_level": {"−1.5 to 0 eV": 1.19, "−0.3 to 0 eV": 0.72, "0 to 0.3 eV": 0.7, "0 to 1.5 eV": 0.52}, "shares_at_the_fermi_level_percent": {"Rh 4d": 85, "Al 3p": 6, "the rest": 9}, "states_at_the_fermi_level_per_eV_per_atom_of_its_element": {"Rh 4d": 0.74, "Al 3p": 0.11}}, "structure": {"cell": {"a": 13.262, "b": 4.08, "c": 5.204, "beta": 104.87}, "sites": [["Rh", "2a", 0, 0, 0], ["Rh", "4i", 0.2073, 0, 0.643], ["Rh", "4i", 0.3802, 0, 0.1173], ["Rh", "4i", 0.416, 0, 0.6403], ["Al", "2c", 0, 0, 0.5], ["Al", "4i", 0.1935, 0, 0.151]], "relaxed_in": "r²SCAN", "starting_structure": "a calculated one from the Open Quantum Materials Database"}, "ground_state": {"method": "r²SCAN", "program": "our DFT code", "energy_above_hull_meV_per_atom": 83, "magnetic_order": "none"}, "notes_on_the_results": {"notes": ["Within 1.5 eV of the Fermi level the density of states, per eV and atom and averaged over about 0.1 eV, is highest (1.62) at −1.40 eV. Within 1.5 eV of the Fermi level it is lowest (0.28) at +1.40 eV."]}, "run_times": {"this_property": ["Our DFT code, r²SCAN single point with density of states (10 atoms, 567 k-points, 3,757-point k-mesh for the density of states): 45 s on 16 vCPUs (AMD EPYC)."]}}